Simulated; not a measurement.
{"material": "amorphous Zn₄₆Sn₃₅Mg₁₉ oxide", "family": "amorphous oxide semiconductors", "design": {"base": "Zn", "second": "Sn", "second_percent": 35, "third": "Mg", "third_percent": 19, "fourth": null, "fourth_percent": 0}, "nominal_atomic_percent": {"Mg": 8.09, "O": 57.45, "Sn": 14.89, "Zn": 19.57}, "method": "The learned potential PET-MAD-S 1.6 cooled 6 melts of about 100 atoms (starting temperature 3100 to 3500 K) at 68 to 230 K/ps, with its pressure corrected to DFT's, to 45% of their starting temperature, and then to 300 K in a few ps. r²SCAN+rVV10 then relaxed each glass's atoms and volume at 0 K. Springs kept the hot anions from pairing. So fast a quench leaves more disorder than a real glass has, and the composition may really crystallise or unmix. VASP then calculated the cells in r²SCAN+rVV10 at one k-point, without spin. A cell counts as relaxed if no force is over 0.15 eV/Å. A learned potential proposes how the ions follow a strain or a field, and directions in which it slides are pinned. That can leave one cell's modulus a fifth too high. The moduli are Voigt's averages, an upper bound. Neighbours are counted within 1.32 times the cation's usual distance to its three nearest anions, and their means are over the cations. The mean bond length averages each kind of bond's median. The formation energy is from the elements' crystals and molecules, whose runs had their own cutoff and k-meshes, with no correction. The electrons' responses are plain r²SCAN's. ε∞ is from our DFT code, by perturbation theory on a 3×3×3 mesh, with the cells as VASP had relaxed them. The ions' part of κ is VASP's, with Born charges from a finite field at one k-point. The spectrum is VASP's, of independent electrons on a 3×3×3 mesh, with the empty bands raised by HSE06's shift. Tauc's line is fitted where α is 30,000 to 200,000 per cm, and no gap is given where it ends well below the cells' lowest transitions. The index is at 633 nm, from our DFT code's ε∞, with that spectrum's dispersion.", "check_against_measurements": {"summary": "Against measurements on dense films and bulk glasses of oxides and oxynitrides, this method's mean error, and its root-mean-square error in a change, were: density 1% low and 5% (45 cases); Young's modulus 18% low and 21% (29 cases); index 1% high and 3% (34 cases); dielectric constant κ 3% low and 37% (76 cases); Tauc gap 13% low and 23% (31 cases, and 1 with no value). Over amorphous materials of all sorts, they were 1% high and 2% for 50 bond lengths, and 1% high and 13% for 53 coordination numbers. No formation energy or thermal conductivity was compared. Those cases had ε∞ from VASP's finite field at one k-point, so the index and κ with our DFT code's ε∞ haven't been compared with measurements.", "properties": {"density": {"bar": "met", "least_change_taken_as_resolved": "12%"}, "Young's modulus": {"bar": "missed, with an error in a change of 21% (23% among films), against a bar of 11% and 64% for predicting no change", "least_change_taken_as_resolved": "26%"}, "refractive index": {"bar": "missed, with an error in a change of 4.1% among films, against a bar of 3.5% and 19% for predicting no change", "least_change_taken_as_resolved": "7%"}, "dielectric constant κ": {"bar": "missed, with an error in a change of 37% (45% among films), against a bar of 15% and 90% for predicting no change", "least_change_taken_as_resolved": "57%"}, "mean bond length": {"bar": "missed, with an error in a change of 2.7% among films, against a bar of 2% and 22% for predicting no change", "least_change_taken_as_resolved": "4%"}, "mean coordination number": {"bar": "missed, with an error in a change of 13% (15% among films), against a bar of 10% and 69% for predicting no change", "least_change_taken_as_resolved": "17%"}}}, "density_g_per_cm3": {"mean": 5.635, "standard_error": 0.063, "cells": 6}, "youngs_modulus_gpa": {"mean": 105.491, "standard_error": 5.04, "cells": 6}, "refractive_index": {"mean": 2.049, "standard_error": 0.011, "cells": 4}, "static_dielectric_constant": {"mean": 14.151, "standard_error": 0.547, "cells": 4}, "mean_coordination": {"mean": 4.914, "standard_error": 0.069, "cells": 6}, "mean_bond_length_angstrom": {"mean": 2.027, "standard_error": 0.004, "cells": 6}, "formation_energy_ev_per_atom": {"mean": -1.866, "standard_error": 0.008, "cells": 6}, "reuss_lower_bound_on_youngs_modulus_gpa": 98.003, "neighbours": {"Mg": {"O": {"number": 5.021, "median_distance_angstrom": 2.036}}, "O": {"Mg": {"number": 0.697, "median_distance_angstrom": 2.036}, "Sn": {"number": 1.442, "median_distance_angstrom": 2.054}, "Zn": {"number": 1.497, "median_distance_angstrom": 1.997}}, "Sn": {"O": {"number": 5.544, "median_distance_angstrom": 2.054}}, "Zn": {"O": {"number": 4.39, "median_distance_angstrom": 1.997}}}, "notes_on_the_results": {"remarks": ["1 of the 6 melts showed Bragg peaks at first, and ended amorphous only when cooled again, faster.", "HSE06's highest filled and lowest empty levels at Γ, which may be a defect's, lie 2.82, 2.53, 2.43, 2.62 eV apart in the cells. It puts the six levels on each side of the gap 1.20 eV further apart, on average, than r²SCAN does.", "No Tauc gap is given, since the fitted line ends below the cells' lowest transitions.", "The cells' own indices are 2.032, 2.050, 2.033, 2.080, and those cells' mean density is 5.711 g/cm³."]}, "run_times": ["r²SCAN response to a field in our DFT code, 4 runs (99 to 101 atoms): 24 to 31 s each on one H100."]}